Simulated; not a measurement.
{"formula": "Cs5PtSb2", "space_group": "R-3m", "property": "Mössbauer parameters", "of": {"nucleus": "121Sb"}, "method": {"name": "r²SCAN+rVV10", "program": "dft", "known_error": "In our tests its isomer shifts missed 16 measured ones by 0.5 mm/s on average, and its quadrupole couplings missed 83 measured ones of various elements, three of them Sb's, by 10% in the median."}, "notes": ["The parameters are for atoms at rest. Velocities are for the γ ray of 37.13 keV. The coupling is eQVzz, for the ground level's tabulated quadrupole moment Q of −543 mb (Stone, IAEA, INDC(NDS)-0833, 2021).", "The hyperfine field rests on the calculated magnetic order, leaves out its orbital and dipolar parts, and isn't given as a value. At Sb in Pd₂MnSb it was 15% too large (Phys. Rev. C 13, OSTI 7362589).", "The isomer shift is against InSb, from the density at the nucleus by a straight line that is fitted to the measured shifts of 16 sites. In our tests that line put InSb itself at +0.47 mm/s, and not at zero. How well it ranks similar crystals hasn't been tested.", "Spin–orbit coupling is left out, which can move the gradients at and beside Pt and Sb. In our tests it moved some heavy elements' by next to nothing, and Bi's in Bi₂Se₃ by over half.", "The gradients are those of the magnetic state, whose order, uneven filling of the orbitals or slight distortion can give a site a gradient or an asymmetry that the structure's symmetry forbids.", "The remaining notes are on the crystal's structure and ground state.", "r²SCAN+rVV10 can give a metal moments that are too large, or that the real one lacks, and can choose the wrong order."], "caution": "The crystal's structure or ground state is in some doubt; see the notes after the results.", "structure": {"cell": {"a": 6.338, "c": 29.467}, "sites": [["Cs", "3a", 0, 0, 0], ["Cs", "6c", 0, 0, 0.1429], ["Cs", "6c", 0, 0, 0.2807], ["Pt", "3b", 0, 0, 0.5], ["Sb", "6c", 0, 0, 0.4124]], "relaxed_in": "r²SCAN+rVV10", "starting_structure": "a calculated one from the Open Quantum Materials Database"}, "values": {"sites": {"Sb": {"isomer_shift_mm_per_s": 0.79, "quadrupole_coupling_mm_per_s": 2.99, "Vzz_1e21_V_per_m2": -6.81, "asymmetry": 0, "Vzz_axis": "along c (towards a neighbouring Pt)", "contact_hyperfine_field_T": null}}}, "ground_state": {"method": "r²SCAN+rVV10", "program": "dft", "energy_above_hull_meV_per_atom": 15, "magnetic_order": "ferromagnetic", "kind_of_order_is_decided_in_this_method": false}, "notes_on_the_results": {"notes": ["At Sb the calculation gives a contact hyperfine field of −1.9 T, counted as positive along the crystal's net spin moment.", "By Löwdin's projections, Sb's valence shell holds 1.60 s and 3.78 p electrons, of which the p orbital along the axis of Vzz holds 1.27 electrons, and the two across it 1.25 each on average. These counts move charge from anions to cations, so they compare only between sites with like neighbours, and to about 0.03 electron. In our tests an imbalance of under 0.2 electron followed the gradient poorly. In a few test crystals an s electron was worth about −19 mm/s of shift, and a p electron +1.", "The remaining notes are on the crystal's structure and ground state.", "The magnetic order is undecided, since the lowest states are too close to rank with confidence.", "Spin–orbit coupling takes the ground state's density of states at the Fermi level from 0.56 to 0.27 per eV per atom. So large a change may come from a sharp peak, and is then unreliable."]}, "run_times": {"this_property": ["r²SCAN+rVV10 single point with electric field gradients, 2 runs (8 atoms, spin-polarised): 65 s (675 k-points) and 88 s (1,323 k-points) on 16 vCPUs (Intel Xeon).", "r²SCAN+rVV10 single point (8 atoms, 256 k-points, spin-polarised): 36 s on 16 vCPUs (Intel Xeon).", "Together these used 50 vCPU-minutes."]}}